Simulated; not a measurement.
{"formula": "Zr2Ni2GaBi", "space_group": "I-42d", "property": "Seebeck coefficient against doping and temperature", "of": {"carriers": "electrons"}, "method": {"name": "Boltzmann equation at a constant relaxation time, on HSE06's bands with spin–orbit coupling, as our own script fitted them to its levels and r²SCAN's", "program": "The DFT code and BoltzTraP2 26.3.1", "known_error": "In our tests on 16 doped crystals with gaps under 1 eV in r²SCAN, it missed 66 measured coefficients by 20 μV/K in the median, and nine in ten by under 70."}, "notes": ["BoltzTraP2 interpolated the bands from 204 k-points that symmetry leaves distinct, and misses further points near the edges by about 3 meV.", "The undoped values hang on the gap, and the coefficient above all on the assumption that electrons and holes have the same relaxation time. At 300 K they hold only for a perfect crystal, since a real one's defects can outnumber so few carriers. At 300 K the coefficient can be tens of μV/K off, since the sums count no state over 18 kT from the Fermi level.", "Each mass is that of one parabolic band with as many electrons and the same conductivity or Seebeck coefficient. Those are of the electrons alone, and count the undoped crystal's own among them.", "The values without an axis are for grains of all orientations side by side.", "While one sign of carrier conducts, the coefficient depends on how the relaxation time changes with energy, and not on its length. The second set of values has scattering in proportion to the density of states, which in doped crystals missed measurements by more, nearly always falling short, and sometimes had the wrong sign.", "The highest power factor is sought among the dopings of 10¹⁷ to 10²¹ per cm³ that give the coefficient the carriers' own sign, and leave the Fermi level within 0.5 eV of the gap.", "Doping only moves the Fermi level in the static crystal's bands, which is crude at 10²¹ per cm³. Phonon drag and polarons are left out, and whether the crystal can be so doped or so heated isn't calculated.", "The remaining notes are on the crystal's structure and ground state.", "In an intermetallic compound, boride, carbide or silicide of a transition metal, the gap in r²SCAN can be too wide as well as too narrow."], "values": {"net_doping_per_cm3": [1e+18, 1e+19, 1e+20, 1e+21], "seebeck_coefficient_microvolt_per_K": {"300 K": [-498, -307, -149, -38], "600 K": [-518, -416, -229, -76], "900 K": [-207, -353, -277, -110]}, "seebeck_coefficient_with_scattering_by_density_of_states_microvolt_per_K": {"300 K": [-394, -203, -80, -21], "600 K": [-488, -327, -158, -44], "900 K": [-327, -346, -211, -68]}, "seebeck_coefficient_by_axis_microvolt_per_K": {"a": {"300 K": [-483, -292, -140, -40], "600 K": [-517, -408, -224, -78], "900 K": [-210, -352, -275, -112]}, "c": {"300 K": [-566, -370, -175, -32], "600 K": [-523, -439, -242, -72], "900 K": [-198, -354, -282, -107]}}, "conductivity_over_relaxation_time_1e18_per_ohm_m_s": {"300 K": [0.055, 0.55, 5.4, 46], "600 K": [0.063, 0.52, 5.1, 44], "900 K": [0.44, 0.69, 4.8, 43]}, "conductivity_over_relaxation_time_by_axis_1e18_per_ohm_m_s": {"a": {"300 K": [0.068, 0.67, 5.9, 49], "600 K": [0.07, 0.58, 5.5, 47], "900 K": [0.47, 0.74, 5.2, 46]}, "c": {"300 K": [0.03, 0.32, 4.2, 39], "600 K": [0.05, 0.41, 4.3, 39], "900 K": [0.38, 0.58, 4.1, 37]}}, "undoped_seebeck_coefficient_microvolt_per_K": {"300 K": -410, "600 K": -217, "900 K": -177}, "undoped_seebeck_coefficient_with_scattering_by_density_of_states_microvolt_per_K": {"300 K": -884, "600 K": -440, "900 K": -318}, "undoped_seebeck_coefficient_by_axis_microvolt_per_K": {"a": {"300 K": -512, "600 K": -237, "900 K": -181}, "c": {"300 K": -61, "600 K": -165, "900 K": -167}}, "undoped_conductivity_over_relaxation_time_1e18_per_ohm_m_s": {"300 K": 2.6e-05, "600 K": 0.031, "900 K": 0.43}, "undoped_conductivity_over_relaxation_time_by_axis_1e18_per_ohm_m_s": {"a": {"300 K": 3.1e-05, "600 K": 0.034, "900 K": 0.46}, "c": {"300 K": 1.8e-05, "600 K": 0.026, "900 K": 0.37}}, "undoped_carriers_of_each_sign_per_cm3": {"300 K": 330000000000000.0, "600 K": 4.1e+17, "900 K": 6.1e+18}, "fermi_level_above_the_conduction_band_bottom_eV": {"300 K": [-0.07, -0.01, 0.07, 0.28], "600 K": [-0.21, -0.1, 0.03, 0.27], "900 K": [-0.25, -0.19, -0.02, 0.25]}, "conductivity_mass_in_electron_masses": {"300 K": [0.51, 0.51, 0.53, 0.62], "600 K": [0.54, 0.54, 0.55, 0.63], "900 K": [0.58, 0.58, 0.58, 0.66]}, "seebeck_mass_in_electron_masses": {"300 K": [1.0, 1.1, 1.3, 1.3], "600 K": [1.3, 1.3, 1.3, 1.3], "900 K": [1.3, 1.3, 1.3, 1.4]}, "highest_power_factor_over_relaxation_time_1e10_W_per_m_K2_s": {"300 K": 13, "600 K": 32, "900 K": 55}, "doping_at_that_power_factor_per_cm3": {"300 K": 2e+20, "600 K": 3e+20, "900 K": 6e+20}, "seebeck_coefficient_at_that_power_factor_microvolt_per_K": {"300 K": -116, "600 K": -144, "900 K": -147}, "gap_of_these_bands_eV": 0.6}, "structure": {"cell": {"a": 6.074, "c": 12.105}, "sites": [["Zr", "8c", 0, 0, 0.2413], ["Ni", "8d", 0.2399, 0.25, 0.125], ["Ga", "4a", 0, 0, 0], ["Bi", "4b", 0, 0, 0.5]], "relaxed_in": "r²SCAN", "starting_structure": "a calculated one from the Open Quantum Materials Database"}, "ground_state": {"method": "r²SCAN", "program": "dft", "energy_above_hull_meV_per_atom": 0, "magnetic_order": "none"}, "notes_on_the_results": {"notes": ["The bands are r²SCAN's, corrected by a fit to HSE06's own levels at 35 k-points. Near the edges the fit misses a point that is left out of it by about 6 meV, on average.", "The bands have a gap of 0.60 eV, against a gap of 0.62 eV in r²SCAN with spin–orbit coupling. HSE06 was made self-consistent on a thin k-mesh, which can widen a narrow gap by about 0.05 eV.", "Within 0.3 eV of their bottom, the conduction bands have minima at Γ (one valley) and at the zone-boundary point k = (0, 0, 1) (one valley, shared by 2 bands, 0.05 eV higher). Here k is in the reciprocal axes of the conventional cell. Valleys with a barrier of under 15 meV between them count as one.", "The undoped crystal's own electrons and holes change the coefficient by 10 μV/K or more up to 10¹⁸ per cm³ at 600 K and up to 10¹⁹ at 900 K, and the second set's often at heavier doping and lower temperature too. Those values hang on the gap, and on giving electrons and holes the same relaxation time."]}, "run_times": {"this_property": ["r²SCAN+SOC single point with band energies, 6 runs (12 atoms, 75 k-points): from 25 s (bands at 5 k-points) to 1.8 min (bands at 48 k-points) on 16 vCPUs (Intel Xeon), summing to 6.8 min.", "Gaussian-process model of a hybrid's correction to the bands, 3 runs: 1 s each on 4 vCPUs (AMD EPYC), summing to 3 s.", "HSE06+SOC single point with band energies, 3 runs (12 atoms, 16 k-points, light settings): from 5.3 min (bands at 12 k-points) to 9.8 min (bands at 9 k-points) on 16 vCPUs (Intel Xeon), summing to 25 min.", "BoltzTraP2, band interpolation and Boltzmann transport (12 atoms, 22 bands, 204 irreducible k-points): 4 s on 4 vCPUs (AMD EPYC).", "BoltzTraP2, band interpolation and search for valleys (12 atoms, 22 bands, 204 irreducible k-points): 2 s on 4 vCPUs (AMD EPYC).", "Together these used 8.4 vCPU-hours."]}}